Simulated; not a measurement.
{"formula": "AgAu2Zn", "space_group": "Immm", "property": "Bader charges", "method": {"name": "r²SCAN, with Bader's analysis of the density", "program": "our DFT code", "known_error": "In our tests on over 100 crystals, our DFT code's and VASP's mean charges of an element differed by 0.01 e in the median, and by about 0.3 e at most, in perchlorates, where our DFT code's match a calculation with all the electrons."}, "notes": ["A Bader charge is not an oxidation state: in a salt it's usually smaller, and in an alloy it also counts how the atoms share the space.", "Our own script averages the atoms' charges, and gives any maximum of the density on a bond between two like atoms of a non-metal or metalloid to those atoms.", "Electrons between the atoms, as in an electride, count as an atom's unless the density has a maximum there.", "The values leave out spin–orbit coupling."], "structure": {"cell": {"a": 3.679, "b": 4.312, "c": 8.391}, "sites": [["Ag", "2a", 0, 0, 0], ["Au", "4j", 0.5, 0, 0.2706], ["Zn", "2c", 0.5, 0.5, 0]], "relaxed_in": "r²SCAN", "starting_structure": "a calculated one from the Alexandria database"}, "values": {"mean_charges_e": {"Ag": 0.11, "Au": -0.35, "Zn": 0.59}, "mean_basin_volumes_Å3": {"Ag": 16.3, "Au": 19.2, "Zn": 12.0}}, "ground_state": {"method": "r²SCAN", "program": "our DFT code", "energy_above_hull_meV_per_atom": 37, "magnetic_order": "none"}, "notes_on_the_results": {"notes": ["The remaining notes are on the crystal's structure and ground state.", "The crystal's relaxation began in space group C2/m with 4 atoms in the primitive cell, and ended within 0.03 Å of the higher symmetry of space group Immm.", "The crystal lies 37 meV per atom above another structure of this formula, one built by analogy with a form of CuAgAu₂, in space group P4/mmm."]}, "run_times": {"this_property": ["Our DFT code, r²SCAN single point with Bader charges (4 atoms, 3,072 k-points): 56 s on 4 vCPUs (Intel Xeon)."]}}